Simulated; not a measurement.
{"formula": "Na3TlPu2Se6", "space_group": "C2/m", "property": "magnetic ordering temperature, exchange couplings and magnons", "method": {"name": "r²SCAN+rVV10 fit to collinear orders' energies, with a classical Monte Carlo", "program": "The DFT code and UppASD 6.0.2", "known_error": "Our tests had too few crystals with such spins to give its error."}, "notes": ["These values belong to the calculated collinear order, which may well not be the real one, and another order would have others.", "The couplings are from the energies of collinear orders, with the relaxed crystal held. 19 runs were made, in cells of up to 24 atoms. The k-meshes have 30 to 64 points.", "The Curie–Weiss temperature is much rougher than an ordering temperature, and can have the wrong sign where couplings compete.", "With the same couplings, quantum spins S would have mean-field and Curie–Weiss temperatures (S + 1)/S times as large as these classical ones.", "The remaining notes are on the crystal's structure and ground state.", "A partly filled 5f shell has several states in r²SCAN, and a calculation can end in one that is up to 0.1 eV per atom above the lowest, with another gap and another ranking of the magnetic orders.", "r²SCAN puts the filled 5f levels of plutonium too high and the empty ones too low, so the real gap may be much wider than r²SCAN's.", "The ground state's band edges weren't searched for again with spin–orbit coupling, so its gap with that may be too wide. The ground state's two gaps alone don't show whether spin–orbit coupling has inverted the bands.", "r²SCAN+rVV10 can choose the wrong magnetic order, or give one to a crystal that really has none."], "caution": "Some of these results are doubtful; see the notes after them.", "values": {"neel_temperature_K": null}, "structure": {"cell": {"a": 7.39, "b": 12.898, "c": 7.183, "beta": 110.78}, "sites": [["Na", "2a", 0, 0, 0], ["Na", "4g", 0, 0.3468, 0], ["Tl", "2d", 0, 0.5, 0.5], ["Pu", "4h", 0, 0.1683, 0.5], ["Se", "4i", 0.2125, 0, 0.7369], ["Se", "8j", 0.2348, 0.1843, 0.263]], "relaxed_in": "r²SCAN+rVV10", "starting_structure": "a calculated one from the Alexandria database"}, "ground_state": {"method": "r²SCAN+rVV10", "program": "dft", "energy_above_hull_meV_per_atom": 25, "magnetic_order": "antiferromagnetic", "kind_of_order_is_decided_in_this_method": false}, "notes_on_the_results": {"notes": ["Because of the f moments of Pu, none of the figures below is given as a value.", "They are fitted to E = −Σ J e·e over pairs of unit vectors, so a positive J favours parallel spins. There are 7 couplings, out to 8.3 Å, which take in those of longer bonds. Of the couplings, 4 are too small to tell from none, and taken as none. The fit misses the energies by 1.8 meV per spin, where those energies span 53 meV per spin. So large a misfit could hide weak couplings that matter, so the results are rough. The spins are Pu 4.0 μB, by the orders' net moments. Spin–orbit coupling is left out, and the functional describes the f moments of Pu badly, so what follows may be far from the truth.", "The chief couplings in meV, each with the first atom's number of such neighbours: Pu–Pu +19.5 (2 at 4.25 Å), +12.5 (1 at 4.34 Å), −2.3 (2 at 7.39 Å).", "All of one atom's couplings add up to: Pu +46.8 meV.", "In the model this order is stable against every small turn, so no spiral, canting or other order lies lower.", "In a classical Monte Carlo (UppASD) it orders at 55 K, against 181 K in mean field. In one direction its order has next to no stiffness, since its layers or chains are hardly coupled or since couplings cancel, and a lone layer or chain of such spins never quite orders. So the Monte Carlo's figure is only an estimate: the temperature at which the order spreads across the finite sample that was simulated, or across one of its layers. Whether and where the real crystal orders would depend on its anisotropy and on quantum fluctuations, which are left out. The Curie–Weiss temperature is +181 K for these classical spins.", "Magnons, by UppASD's linear spin-wave theory without anisotropy: their band is 51 meV wide, and a softer mode lies below the long waves, so no speed is given for them.", "The remaining notes are on the crystal's structure and ground state.", "The ground state's moments on plutonium are the spins alone, without the orbital moments that spin–orbit coupling brings. The real moments on plutonium, and their order, may be quite different, or they may vanish.", "The magnetic order is undecided, since the lowest states are too close to rank with confidence."]}, "run_times": {"this_property": ["r²SCAN+rVV10 single point, 19 runs (spin-polarised): from 55 s (24 atoms, 30 k-points) to 39 min (24 atoms, 32 k-points) on 16 vCPUs, summing to 2.4 h.", "UppASD, classical Heisenberg Monte Carlo temperature scan with the model's ground state and spin waves (4 spins and 10 couplings per cell, supercells of some thousands of spins): 25 s on 16 vCPUs (Intel Xeon).", "Together these used 39 vCPU-hours."]}}